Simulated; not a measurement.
{"step": "Ru(Me-amd)(CO)* → Ru(CO)* + Me-amd*", "abbreviations": {"Me-amd": "N,N'-dimethylacetamidinate, C4H9N2"}, "face": "RuAl(100)", "about": "Part of a network of reactions for the thermal atomic layer deposition of RuAl on itself. The slab was cut from the crystal at rev-vdW-DF2's lattice (a = 2.993 Å), and is 8.8 Å thick, with its lowest 57% of atoms held and Al outermost. In rev-vdW-DF2 it had the lowest surface energy of 8 endings of 5 low-index faces that aren't polar, each in its smallest cell, at chemical potentials midway between those of the film's equilibria with its two neighbouring solids. In rev-vdW-DF2's tests of this slab with Cl, CO and an adatom, a finer k-mesh than the energies' moved an energy of adsorption by up to 0.02 eV (0.9%), a wider cell (where the site was the same) by 0.02 eV (0.9%), and more held layers by 0.02 eV (1.2%), where the percentages are of those energies' mean size.", "method": "Plane-wave PAW DFT in our DFT code. rev-vdW-DF2 made the structures and vibrations, from starts that learned potentials proposed, and r²SCAN+rVV10, optB88-vdW and RPBE are single points on those structures. optB88-vdW is close kin to rev-vdW-DF2, so their agreement shows little, and RPBE has no dispersion, so it binds large fragments too weakly. A star marks what is adsorbed. Each fragment is alone in its cell on a clean face, where a film that grows is crowded and rough. Energies are electronic, with no zero-point energy unless they say so. The slab is Al48Ru36, with its lowest 48 atoms held, in a cell of 1.07 nm² by 27.5 Å, with a dipole correction. Its k-mesh is 2×2 shifted for structures and 3×3 for energies, which are extrapolated from a Gaussian smearing of 0.2 eV. Each energy had a search for lower electronic states. rev-vdW-DF2's also tested for a magnet, and the other methods have spin only where it found one. Wavenumbers are with the slab held still, so by the reduced mass the stretch of a bond to one of its atoms is too low, by up to about half where that atom is much the lighter. Reactants and products are each at their lowest found, and apart, from runs that aren't among those timed here. Atoms count as bonded within 1.22 times the sum of their covalent radii plus 0.1 Å, and hollows of different stacking aren't told apart.", "search": "The learned potential PET-MAD began 32 scans, and refined the lowest, which it also tried at 24 other places. Another learned potential climbed from 32 copies of the lowest tops. DFT tried 2 of the lowest paths, and a lower one may exist. Moves between sites and conformers are taken to be faster than the step. One calculator jumped between all these structures, which is the likely cause of any warning on its trajectory's energy.", "known_errors": ["Against 15 barriers of small molecules on Ru, Rh, Ir and NiAl, derived from measurements (three are those of functionals that match molecular beams, one of them RPBE), the mean absolute error was 0.41 eV (46% of the mean size) in rev-vdW-DF2, 0.50 (55%) in r²SCAN+rVV10, 0.35 (39%) in optB88-vdW and 0.16 (18%) in RPBE. On average rev-vdW-DF2 put the 7 from the gas 0.56 eV (77%) too low, the 5 splittings on the surface 0.29 eV (31%) too low and the 3 recombinations 0.28 eV (22%) too high. In rev-vdW-DF2, 29 differences between them of over 0.2 eV (0.87 on average) were 58% off, and 86% had the right sign. So rev-vdW-DF2 missed our pass mark (0.2 eV and 25%, with differences under 50% off and 85% right in sign). RPBE met it. Trends between faces are barely tested. No measured case had a halogen, a precursor or a large ligand, or was on Mo or a silicide.", "In all 26 whole reactions that were checked against tabulated enthalpies (of metal halides, carbonyls and RuO₄), all four methods put the way from the gaseous precursor to the film too far uphill, by a mean 1.6 to 1.9 eV a molecule (47% to 57% of the mean size). Their spread doesn't show this error, and how it's shared among the steps is unknown.", "A random 162 steps were searched again on PET-MAD alone, about three times as hard and from another seed. In rev-vdW-DF2 its top was over 0.1 eV lower (about 14% of a typical barrier) in 24, and that much higher in 11. Only 10 of the lower ones were converged saddles that lead to the products, and those were at most 0.5 eV lower.", "As a test of the program alone, VASP made r²SCAN+rVV10 single points on the same structures for 1099 steps of smaller fragments without spin. Its barriers differed from our DFT code's by a mean 0.004 eV (0.6% of their mean size), and by at most 0.03."], "outcome": "The top is a saddle that was converged on DFT's forces, with a negative curvature along its mode. DFT relaxations from its two sides gave the structures before and after it. Those could stop at 0.05 eV/Å, so either may be a shelf and no true minimum.", "top_above_the_reactants_eV": {"rev-vdW-DF2": 0.8, "r²SCAN+rVV10": 0.83, "optB88-vdW": 0.72, "RPBE": 0.55, "range": "0.28 eV, 39% of their mean size (0.11 eV without RPBE)"}, "reaction_energy_eV": {"rev-vdW-DF2": 0.06, "r²SCAN+rVV10": 0.27, "optB88-vdW": 0.0, "RPBE": -0.52, "range": "0.79 eV, 372% of their mean size (0.27 eV without RPBE)", "signs": "differ, but only by RPBE's"}, "rates": {"about": "By transition-state theory, at kT/h over the highest in free energy of the top and the two sides, with no tunnelling, diffusion or count of equivalent paths. Where two fragments meet, a constant is per site, and is to be multiplied by both coverages. The adsorbate's atoms vibrate harmonically on a rigid slab, with imaginary modes and those under 50 cm⁻¹ raised to that, which understates the entropy of what is loosely bound.", "°C": [200, 300, 400], "forward": {"rev-vdW-DF2_zero_point_change_to_the_top_eV": 0.0, "rev-vdW-DF2_prefactor_over_the_top_at_300_°C_per_s": "2.0e+13", "log10_rate_constant_per_s": {"rev-vdW-DF2": [4.7, 6.2, 7.3], "r²SCAN+rVV10": [4.4, 6.0, 7.1], "optB88-vdW": [5.6, 7.0, 7.9], "RPBE": [7.3, 8.4, 9.2], "range": [2.9, 2.4, 2.1], "range_without_RPBE": [1.2, 1.0, 0.8]}}, "backward": {"rev-vdW-DF2_zero_point_change_to_the_top_eV": 0.0, "rev-vdW-DF2_prefactor_over_the_top_at_300_°C_per_s": "3.3e+11", "log10_rate_constant_per_s": {"rev-vdW-DF2": [3.7, 5.0, 6.0], "r²SCAN+rVV10": [5.6, 6.6, 7.4], "optB88-vdW": [3.9, 5.2, 6.1], "RPBE": [0.2, 2.1, 3.5], "range": [5.4, 4.5, 3.9], "range_without_RPBE": [1.9, 1.6, 1.4]}}}, "in_rev-vdW-DF2": {"apart": {"Ru(Me-amd)(CO)*": "Ru to 4 Al and 1 Ru; N to 1 Al (×2); C to 1 Al; O to 1 Al", "Ru(CO)*": "Ru to 4 Al and 1 Ru", "Me-amd*": "N to 1 Al (×2)"}, "along_the_path": {"before": {"eV_against_the_top_on_the_structures_mesh": -0.78, "parting_Ru1–N6_Å": 2.35, "bonded": "Ru to 4 Al and 1 Ru; N to 1 Al (×2); C to 1 Al; O to 1 Al"}, "top": {"eV_against_the_top_on_the_structures_mesh": 0.0, "parting_Ru1–N6_Å": 3.81, "bonded": "Ru to 3 Al and 1 Ru; N to 1 Al (×2); C to 1 Al; O to 1 Al"}, "after": {"eV_against_the_top_on_the_structures_mesh": -1.0, "parting_Ru1–N6_Å": 4.59, "bonded": "Ru to 4 Al and 1 Ru; N to 1 Al (×2)"}}, "at_the_top": {"bonds_to_the_slab_Å": {"Ru1–Al(s)": [2.38, 2.44, 3.11], "Ru1–Ru(s)": [3.12], "N6–Al(s)": [1.96], "N12–Al(s)": [1.96], "C17–Al(s)": [2.47], "O18–Al(s)": [1.98]}, "own_bonds_Å": {"C2–N6": 1.47, "N6–C7": 1.34, "C7–C8": 1.51, "C7–N12": 1.34, "N12–C13": 1.47, "Ru1–C17": 1.78, "C17–O18": 1.24}, "bader_charge_e": -2.66, "bader_charges_e": {"Ru1": -0.84, "C2": 0.32, "N6": -1.35, "C7": 1.0, "C8": 0.01, "N12": -1.35, "C13": 0.33, "C17": 0.5, "O18": -1.34}, "work_function_eV": {"clean": 3.36, "with_it": 3.23}, "d_band_centre_of_the_bonded_atoms_when_clean_eV": -1.24, "largest_move_of_a_slab_atom_Å": 0.2, "wavenumbers_cm-1": "35i 42 62 100 104 109 122 143 161 184 195 228 238 250 262 292 350 367 450 462 522 568 604 628 823 970 1003 1027 1077 1087 1102 1135 1139 1346 1369 1375 1409 1413 1432 1435 1441 1443 1467 1502 1530 2900 2906 2948 2954 2958 2974 2977 3030 3064", "structure_Å": "Ru1 0.00 0.00 1.70; C2 4.29 -0.01 2.93; H3 5.29 -0.32 3.29; H4 4.44 0.88 2.30; H5 3.68 0.31 3.78; N6 3.63 -1.05 2.12; C7 3.06 -2.08 2.77; C8 3.23 -2.18 4.27; H9 2.42 -1.65 4.80; H10 4.18 -1.74 4.59; H11 3.20 -3.22 4.60; N12 2.35 -3.02 2.13; C13 1.63 -4.00 2.95; H14 2.29 -4.78 3.36; H15 0.89 -4.50 2.32; H16 1.07 -3.52 3.78; C17 -1.70 0.09 2.25; O18 -2.92 0.10 2.07; Ru(s) -0.76 0.41 -1.30; Al(s) -0.45 -1.72 0.13; Al(s) -1.10 2.42 0.08; Al(s) 1.39 1.00 -0.03; Al(s) 3.76 -0.82 0.18; Al(s) 2.17 -3.24 0.19; Al(s) -2.90 0.01 0.09"}}, "notes_on_the_results": {"doubts": ["The minimum just after the top lies 0.23 eV below the products apart, so the way back from there is that much higher."]}, "run_times": ["a search for a fragment's poses with the learned potential PET-MAD (102 atoms): 1,162 s on 16 vCPUs (Intel Xeon).", "a search for a step's saddles with the learned potential PET-MAD (102 atoms): 1,785 s on 16 vCPUs (AMD EPYC).", "rev-vdW-DF2 search for a saddle and its ends in our DFT code, with the learned potential PET-MAD choosing the steps, 2 runs (102 atoms): 865 to 1,498 s each on 16 vCPUs (AMD EPYC, Intel Xeon).", "rev-vdW-DF2 relaxation of a slab in our DFT code (84 atoms): 28 s on 16 vCPUs (AMD EPYC).", "rev-vdW-DF2 single point on a slab in our DFT code, with a search for lower electronic states, 3 runs (84 to 102 atoms): 16 to 496 s each on 16 vCPUs (AMD EPYC, Intel Xeon).", "r²SCAN+rVV10 single point on a slab in our DFT code, with a search for lower electronic states, 2 runs (84 to 102 atoms): 105 to 114 s each on 16 vCPUs (AMD EPYC).", "optB88-vdW single point on a slab in our DFT code, with a search for lower electronic states, 2 runs (84 to 102 atoms): 30 to 156 s each on 16 vCPUs (AMD EPYC, Intel Xeon).", "RPBE single point on a slab in our DFT code, with a search for lower electronic states, 2 runs (84 to 102 atoms): 25 to 45 s each on 16 vCPUs (AMD EPYC).", "searches for saddles and their ends with a learned potential, and not DFT (102 atoms): 11 s on one shared H100.", "rev-vdW-DF2 force constants of an adsorbate by finite differences in our DFT code, 3 runs (102 atoms): 460 to 1,302 s each on 16 vCPUs (AMD EPYC, Intel Xeon)."]}